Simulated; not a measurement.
{"formula": "MgMn3Se4", "space_group": "Pmn2_1", "property": "effective masses", "method": {"name": "r²SCAN+rVV10 without spin–orbit coupling or phonons, as the bare bands' conductivity masses, averaged over each edge's carriers at 300 K", "program": "The DFT code and BoltzTraP2 26.3.1"}, "notes": ["A carrier's mass is the harmonic mean over directions.", "The distance to the next band is the least at one k-point, among the states within 0.1 eV of the edge.", "The masses are averaged over magnetic domains.", "The moments are held in their order, which a real crystal may have lost at 300 K. Another order, even of nearly the same energy, can halve or double a heavy mass.", "The remaining notes are on the crystal's structure and ground state.", "Without a U, the gap in r²SCAN+rVV10 of a compound with moments on an open d shell can be several times too narrow.", "r²SCAN+rVV10 can choose the wrong magnetic order, or give one to a crystal that really has none."], "caution": "Some of these results are doubtful; see the notes after them.", "structure": {"cell": {"a": 8.296, "b": 7.153, "c": 6.76}, "sites": [["Mg", "2a", 0, 0.1656, 0], ["Mn", "2a", 0, 0.8319, 0.4991], ["Mn", "4b", 0.2499, 0.3341, 0.4991], ["Se", "2a", 0, 0.1649, 0.3803], ["Se", "2a", 0, 0.8279, 0.8741], ["Se", "4b", 0.2476, 0.6658, 0.374]], "relaxed_in": "r²SCAN+rVV10", "starting_structure": "a calculated one from the Alexandria database"}, "values": {"electron_mass_mₑ": 5.5, "electron_masses_by_direction_mₑ": {"along b": 2.6, "along c": 11, "along a": 15}, "electron_density_of_states_mass_mₑ": 8.3, "effective_density_of_conduction_states_at_300_K_per_cm3": 6e+20, "distance_to_the_next_conduction_band_of_its_spin_eV": 0.0, "hole_mass_mₑ": 0.95, "hole_masses_by_direction_mₑ": {"along c": 0.41, "along a": 2.2, "along b": 3.4}, "hole_density_of_states_mass_mₑ": 1.6, "effective_density_of_valence_states_at_300_K_per_cm3": 5.1e+19, "distance_to_the_next_valence_band_of_its_spin_eV": 0.21}, "ground_state": {"method": "r²SCAN+rVV10", "program": "dft", "energy_above_hull_meV_per_atom": 32, "magnetic_order": "antiferromagnetic"}, "notes_on_the_results": {"notes": ["HSE06 puts a band edge in another valley, so the masses may differ from these.", "The magnetic cell is twice as large as the crystal's primitive cell. That folds the bands, so the next band can be the same one, brought from another wavevector.", "The remaining notes are on the crystal's structure and ground state.", "A non-collinear magnetic order, of which none was calculated, is likely to be lower.", "In its magnetic order, a distortion strains the crystal by up to 0.4%, which is averaged out in the structure that is given."], "on_the_method": {"known_error": "We have no test on magnets or on bands as narrow as its electrons', whose masses depend strongly on the functional, and whose real carriers often hop as small polarons."}}, "run_times": {"this_property": ["r²SCAN+rVV10 single point with band energies, 10 runs (32 atoms, 54 k-points, spin-polarised): from 38 s (bands at 1 k-point) to 5.8 min (bands at 160 k-points) on 16 vCPUs (AMD EPYC), summing to 44 min.", "BoltzTraP2, band interpolation and Boltzmann transport (32 atoms, 36 bands, 574 irreducible k-points): 20 s on 4 vCPUs (Intel Xeon).", "Together these used 12 vCPU-hours."]}}